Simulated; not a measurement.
{"subject": "Diffusion of one Pd adatom on monolayer 1T-ZrS₂", "series": ["Adatoms on monolayer 1T-ZrS₂, in which the adatom changes", "Pd adatoms on free-standing monolayers, in which the monolayer changes"], "substrate": "The cell has Zr₁₆S₃₂ and one adatom, in 14.71 × 14.71 Å at 60°, and is 18.4 Å high. The sheet is free-standing, with no atom held, and its unstrained r²SCAN+rVV10 lattice constant is 3.678 Å. The clean slab was relaxed in each semilocal method, also from one random shake, which found nothing lower by over 0.02 eV.", "method": {"r²SCAN+rVV10": "Plane-wave PAW in the DFT code, with a cutoff of 450 eV (the middle of a smooth one), 2 × 2 k-points centred on Γ, Gaussian smearing of 0.01 eV extrapolated to zero, and a dipole correction. Spin is collinear, with a free moment. Each site and saddle is converged to 0.03 eV/Å on DFT's own forces, and each saddle's DFT curvature along its path is negative or nearly zero, unless a doubt says otherwise. Forces had an SCF tolerance of 1e-6 eV an atom, which is looser than the default. Each energy had the default, and the program's search for lower electronic states.", "rev-vdW-DF2": "Converged in the same way at its own lattice constant (-0.4%), with a cutoff of 420 eV. Its points began at r²SCAN+rVV10's, and it had no search of its own for other sites or paths.", "PBEsol": "Converged in the same way at its own lattice constant (-1.2%), with a cutoff of 420 eV. Its points began at r²SCAN+rVV10's, and it had no search of its own for other sites or paths.", "HSE06+D3(BJ)": "Single points on r²SCAN+rVV10's structures, at 420 eV, with the search for lower electronic states. D3 has its published weights, under which its coefficients can jump along a path, so the barriers are HSE06's without it. Only each route's highest saddle was repeated.", "search": "The learned potential PET-MAD-S v1.6.0 and then PET-OMat-S v1.0.0, corrected to this case's 13 r²SCAN+rVV10 points, proposed the structures. From 8 unlike places it found 2 sites and traced 2 paths between sites. Exchange with the surface's atoms isn't covered. Every energy here is DFT's, but which sites a saddle joins, and the stability of each point in other directions, rest on that corrected potential.", "left_out": "The energies have no zero-point or thermal part, and no spin–orbit coupling. The cell is neutral, and the surface has no defects but those named."}, "known_errors": ["Against 87 measured barriers on flat faces, mostly of metals, r²SCAN+rVV10's median error is 26% (0.08 eV), more often too high than too low, which misses our mark of 20%. Between cases that share an adatom or a substrate and differ by over 0.1 eV, it has the right order in 169 of 186 pairs, with a mean error of 47% of the mean difference. The measurements have errors too, and those of different laboratories sometimes differ severalfold. Only 9 of them aren't on metals (Ge(001), Si(001), TiO2(110), graphene), and there the median error is 31% (0.09 eV), or 26% in PBEsol.", "Against 26 measured adsorption energies of metal atoms, nearly all on metals, r²SCAN+rVV10's median error is 26% (0.53 eV; always guessing the measured median gives 15%), and it binds too strongly in 21. That misses our mark of 10%.", "A harder search from other starts, begun on another potential, was made for 10 random cases of this sort. It changed 1 of 8 barriers by over 0.03 eV (+0.03 eV), and 1 more had a value in only one of the searches. Rearranged structures are only met by chance, and it met one over 0.1 eV below the usual search's lowest in none of those cases. In one its lowest site was 0.4 eV (15%) higher.", "In 5 random cases on sheets, a wider cell changed barriers by a mean of 0.01 eV (2% of their mean size) and at most 0.02 eV, and adsorption energies by a mean of 0.03 eV (1% of their mean size) and at most 0.08 eV. In 1 case the larger cell gave no barrier."], "meanings": "An adsorption energy is from the clean slab and the free atom, and is negative where the atom binds. A barrier for hopping is the highest saddle on the lowest route that was found from the adatom's lowest site to a copy of it, less that site's energy. A structure counts as rearranged, and not as a site, if an atom of the slab has left its place, or if the adatom lies over 2 Å below where it would touch the slab from above (by covalent radii).", "energies_eV": {"barrier for hopping, in the easiest direction": {"r²SCAN+rVV10": 0.764, "rev-vdW-DF2": 0.764, "PBEsol": 0.933, "HSE06": 0.69}, "adsorption energy": {"r²SCAN+rVV10": -3.948, "rev-vdW-DF2": -3.668, "PBEsol": -4.313, "HSE06+D3(BJ)": -3.537}}, "agreement_between_methods": ["The barrier for hopping spans 0.243 eV among these 4 methods, or 31% of their mean size.", "The adsorption energy spans 0.776 eV among these 4 methods, or 20% of their mean size.", "They agree on the sign of each energy that more than one of them gives."], "rates_per_second": {"about": "At 25, 100, 250 and 400 °C, for crossing one copy of that saddle from the site that its barrier counts from, by transition-state theory with no tunnelling or recrossing. Every method takes r²SCAN+rVV10's prefactors, which treat the adatom alone, on a held slab, as a quantum harmonic oscillator. The prefactors haven't been checked against measurements, and an error of 0.1 eV in a barrier changes a rate 49-fold at 25 °C and 5.6-fold at 400 °C.", "hopping, in the easiest direction": {"prefactor": "3.1e12, 3.1e12, 3.1e12, 3.1e12 (from vibrations of 3.8, 4.1 and 4.1 THz at the site, and 4.4 and 4.7 THz across the saddle)", "r²SCAN+rVV10": "3.8e-1, 1.5e2, 1.3e5, 5.8e6", "rev-vdW-DF2": "3.8e-1, 1.5e2, 1.3e5, 5.8e6", "PBEsol": "5.2e-4, 7.7e-1, 3.2e3, 3.2e5", "HSE06": "6.7e0, 1.5e3, 6.9e5, 2.1e7", "fastest_over_slowest": "1.3e4, 1.9e3, 2.2e2, 66"}}, "routes_in_r²SCAN+rVV10": {"barrier for hopping, in the easiest direction": "Routes of this height span the whole plane. On the corrected potential one of them has 2 moves, of 2.1 and 2.1 Å, and advances by (1.8, 3.2) Å."}, "sites_and_saddles_in_r²SCAN+rVV10": {"lowest site": {"place": "the site above a chalcogen of the lower plane", "nearest_neighbours_A": "3 S at 2.35, 3 Zr at 2.91", "height_over_the_clean_slab's_outermost_atom_A": 0.66, "most_displaced_atom_of_the_slab": "S, by 0.18 Å", "adatom's_Bader_charge_e": 0.04, "adatom's_Hirshfeld_moment_muB": 0.0, "highest_filled_and_lowest_empty_level_at_the_sampled_k_points_from_the_vacuum_eV": {"r²SCAN+rVV10": [-6.36, -5.09], "HSE06+D3(BJ)": [-6.71, -4.92]}, "atoms_around_the_adatom_A": "Pd 0.00 0.00 0.00; S 1.97 -1.14 -0.58; S -1.97 -1.14 -0.58; S 0.00 2.28 -0.58; Zr 0.00 -2.12 -2.00; Zr 1.84 1.06 -2.00; Zr -1.84 1.06 -2.00; S 0.00 0.00 -3.47"}, "saddle of the hop": {"energy_over_the_lowest_site_eV": 0.764, "place": "0.8 Å from the site above Zr", "nearest_neighbours_A": "2 S at 2.29, 1 Zr at 2.62", "height_over_the_clean_slab's_outermost_atom_A": 1.07, "most_displaced_atom_of_the_slab": "S, by 0.22 Å", "adatom's_Bader_charge_e": 0.1, "adatom's_Hirshfeld_moment_muB": 0.0, "highest_filled_and_lowest_empty_level_at_the_sampled_k_points_from_the_vacuum_eV": {"r²SCAN+rVV10": [-6.1, -5.06], "HSE06+D3(BJ)": [-6.48, -4.89]}, "adatom's_rough_share_of_the_motion_along_the_path": 0.9, "atoms_around_the_adatom_A": "Pd 0.00 0.00 0.00; S -0.78 -1.91 -0.99; S 1.27 1.63 -0.99; Zr -0.70 0.41 -2.49; S -2.55 1.47 -1.03; S 3.02 -1.74 -1.02; Zr 1.15 -2.80 -2.44; Zr 3.01 0.40 -2.44; S 1.16 -0.67 -3.85"}, "other site 1": {"energy_over_the_lowest_site_eV": 0.605, "place": "the site above Zr", "nearest_neighbours_A": "3 S at 2.41, 1 Zr at 2.56", "height_over_the_clean_slab's_outermost_atom_A": 0.98, "most_displaced_atom_of_the_slab": "Zr, by 0.14 Å", "adatom's_Bader_charge_e": 0.15, "adatom's_Hirshfeld_moment_muB": 0.0, "highest_filled_and_lowest_empty_level_at_the_sampled_k_points_from_the_vacuum_eV": {"r²SCAN+rVV10": [-6.03, -5.02]}, "atoms_around_the_adatom_A": "Pd 0.00 0.00 0.00; S 0.00 -2.22 -0.94; S 1.92 1.11 -0.94; S -1.92 1.11 -0.94; Zr 0.00 0.00 -2.56; S -3.67 -2.12 -0.97; S 3.67 -2.12 -0.97; S 0.00 4.24 -0.97"}}, "clean_surface": {"band_edges_on_a_Γ_centred_3x3_mesh_from_the_vacuum_eV": {"r²SCAN+rVV10": [-6.8, -5.26], "HSE06+D3(BJ)": [-7.11, -5.08]}, "the_same_at_the_k_points_of_the_adatom's_runs,_which_can_miss_the_edges": {"r²SCAN+rVV10": [-6.8, -5.27], "HSE06+D3(BJ)": [-7.11, -5.08]}}, "free_atom": {"moment_muB": {"r²SCAN+rVV10": 0.0, "rev-vdW-DF2": 0.0, "PBEsol": 0.0, "HSE06+D3(BJ)": 0.0}}, "run_times": ["r²SCAN+rVV10 scan of a sheet's lattice constant in the DFT code (3 atoms): 15 s on 8 vCPUs (AMD EPYC).", "r²SCAN+rVV10 relaxation of a clean slab (48 atoms): 91 s on 16 vCPUs (AMD EPYC).", "search for sites and paths on the learned potential PET-MAD-S v1.6.0 (49 atoms): 41 s on 8 vCPUs (Intel Xeon).", "r²SCAN+rVV10 single points that steer the search in the DFT code, 3 runs (49 atoms): 17 to 23 s each on one H100.", "search for sites and paths on the learned potential PET-OMat-S v1.0.0, corrected to the DFT points so far, 3 runs (49 atoms): 77 to 125 s each on 8 vCPUs (AMD EPYC, Intel Xeon).", "r²SCAN+rVV10 points that settle a minimum, and its search for lower states, in the DFT code, 2 runs (49 atoms): 30 to 33 s each on one H100.", "r²SCAN+rVV10 points that settle a saddle, and its search for lower states, in the DFT code (49 atoms): 33 s on one H100.", "r²SCAN+rVV10 single point of a clean slab, with the search for lower states, in the DFT code (48 atoms): 91 s on 16 vCPUs (AMD EPYC).", "r²SCAN+rVV10 states of a free atom in the DFT code (1 atoms): 108 s on 8 vCPUs (AMD EPYC).", "r²SCAN+rVV10 single point of a clean slab, for its band edges, in the DFT code (48 atoms): 8 s on one H200.", "r²SCAN+rVV10 single points for the adatom's vibrations in the DFT code, 2 runs (49 atoms): 17 to 25 s each on one H100.", "rev-vdW-DF2 scan of a sheet's lattice constant in the DFT code (3 atoms): 20 s on 8 vCPUs (AMD EPYC).", "rev-vdW-DF2 relaxation of a clean slab, 2 runs (48 atoms): 13 to 60 s each on 16 vCPUs (AMD EPYC).", "rev-vdW-DF2 single point of a clean slab, with the search for lower states, in the DFT code (48 atoms): 45 s on 16 vCPUs (AMD EPYC).", "rev-vdW-DF2 states of a free atom in the DFT code (1 atoms): 28 s on 8 vCPUs (AMD EPYC).", "rev-vdW-DF2 points that settle a minimum, and its search for lower states, in the DFT code (49 atoms): 74 s on one H100.", "rev-vdW-DF2 points that settle a saddle, and its search for lower states, in the DFT code (49 atoms): 47 s on one H100.", "PBEsol scan of a sheet's lattice constant in the DFT code (3 atoms): 11 s on 8 vCPUs (AMD EPYC).", "PBEsol relaxation of a clean slab, 2 runs (48 atoms): 12 to 39 s each on 16 vCPUs (AMD EPYC).", "PBEsol single point of a clean slab, with the search for lower states, in the DFT code (48 atoms): 30 s on 16 vCPUs (AMD EPYC).", "PBEsol states of a free atom in the DFT code (1 atoms): 14 s on 8 vCPUs (AMD EPYC).", "PBEsol points that settle a minimum, and its search for lower states, in the DFT code (49 atoms): 37 s on one H100.", "PBEsol points that settle a saddle, and its search for lower states, in the DFT code (49 atoms): 28 s on one H100.", "HSE06+D3(BJ) single point of a clean slab, with the search for lower states, in the DFT code (48 atoms): 27 s on one H200.", "HSE06+D3(BJ) states of a free atom in the DFT code (1 atoms): 29 s on 8 vCPUs (AMD EPYC).", "HSE06+D3(BJ) single point of a clean slab, for its band edges, in the DFT code (48 atoms): 14 s on one H200.", "HSE06+D3(BJ) single points, with the search for lower states, in the DFT code (49 atoms): 39 s on one H100."]}